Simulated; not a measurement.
{"formula": "FeGe", "space_group": "P6/mmm", "property": "relaxed structure and ground state", "method": {"name": "r²SCAN+D4", "program": "dft", "in_general": "The crystal is relaxed with density functional theory in a plane-wave PAW code, using r²SCAN+D4, with spin. That is r²SCAN, a meta-GGA functional, with the D4 correction for dispersion forces. DFT starts from a learned potential's guess (PET-MAD or PET-OMat) where that lies near the starting structure, and from the starting structure too where the guess goes far. A few collinear magnetic orders are tried wherever a moment survives, and the relaxation keeps the starting symmetry unless such an order lowers it. All this is at 0 K, for perfectly ordered crystals, without zero-point energy, spin–orbit coupling or a Hubbard U. D4 adds an attraction between pairs of atoms, whose strength goes by their elements, their numbers of neighbours and their estimated charges, and a term for triples. For many elements the pairs' strength can change abruptly with the number of neighbours, which put steps of up to 40 meV per atom in the energies of their measured crystals as we scaled the cells. Such steps turned up with Be, Na, Mg, K, Ca, Cr, Mn, Fe, Co, Ni, Rb, Sr, Tc, Ru, Pd, In, Sn, Cs, Ba, Eu, Re, Os, Tl and Pb, though seldom with some of them. Smaller ones, of up to about 7 meV per atom, also turned up with some of the other elements, most often Mo and W.", "caveats": ["In our tests, without D4, r²SCAN made most magnetic metals' net moments too large, a few by over half. A weak moment can be several times too large, and even a large one may not be real.", "r²SCAN puts the magnetic metals Cr, Fe and Co too low in energy beside many of their compounds, so one that has been made can seem unstable, most of all where that element is among its competing phases. In our tests, the formation energies of CoSb, Co₂P, Zr₂Co, HfCo₂, FeGe, FeSi and Cr₃Si lay about 0.1 to 0.2 eV per atom above measured ones, but those of Pt's alloys with Cr or Fe (CrPt₃, FePt, FePt₃ and Fe₃Pt) lay about as far below."]}, "notes": ["r²SCAN puts the magnetic metals Cr, Fe and Co too low in energy beside many of their compounds, so one that has been made can seem unstable, most of all where that element is among its competing phases. In our tests, the formation energies of CoSb, Co₂P, Zr₂Co, HfCo₂, FeGe, FeSi and Cr₃Si lay about 0.1 to 0.2 eV per atom above measured ones, but those of Pt's alloys with Cr or Fe (CrPt₃, FePt, FePt₃ and Fe₃Pt) lay about as far below.", "In our tests, without D4, r²SCAN made most magnetic metals' net moments too large, a few by over half. A weak moment can be several times too large, and even a large one may not be real.", "The dispersion term of r²SCAN+D4 can change abruptly with an atom's number of neighbours. As we scaled measured crystals' cells, this put steps of up to 39 meV per atom in the energies of some with Fe. We didn't check this crystal or its elements' references for such a step. One could make its cell and energy wrong."], "values": {"volume_Å3_per_atom": 14.51, "density_g_per_cm3": 7.35, "formation_energy_eV_per_atom": -0.006, "band_gap_eV": 0.0, "magnetic_order": "antiferromagnetic", "net_spin_moment_μB_per_formula_unit": 0.0, "largest_atomic_spin_moment_μB": 2.3}, "structure": {"cell": {"a": 4.968, "c": 4.073}, "sites": [["Fe", "3f", 0.5, 0, 0], ["Ge", "1a", 0, 0, 0], ["Ge", "2d", "1/3", "2/3", 0.5]], "relaxed_in": "r²SCAN+D4", "starting_structure": "a calculated one from the Materials Project", "before_relaxation": {"space_group": "P6/mmm", "cell": {"a": 4.998, "c": 4.116}, "sites": [["Fe", "3f", 0.5, 0, 0], ["Ge", "1a", 0, 0, 0], ["Ge", "2d", "1/3", "2/3", 0.5]]}}, "notes_on_the_results": {"notes": ["Relaxed FeGe: space group P6/mmm, 6 atoms in the primitive cell, 14.51 Å³ per atom, 7.35 g/cm³", "Neighbours: Fe has 4 Fe at 2.48 Å and 6 Ge (2 at 2.48 and 4 at 2.49 Å). Ge1 has 6 Fe at 2.48 Å. Ge2 has 6 Fe at 2.49 Å and 3 Ge at 2.87 Å.", "Formation energy: −0.006 eV per atom, from ferromagnetic bcc Fe (space group Im-3m) and Ge (space group Fd-3m).", "Magnetism: undecided, since the lowest states are too close to rank with confidence. One has a net moment of 2.2 μB per formula unit, and the results here are for another, which is antiferromagnetic, with no net moment. Spins are parallel out to 2.48 Å, and opposed in all of the Fe–Fe pairs at 4.07 Å and in none at 4.30 Å. The spins form alternating (001) layers, 4.1 Å apart. The moments within atomic spheres, whose radii are about 0.4 of each atom's shortest bond and so grow with it, are Fe ±2.30, Ge1 ±0.14 μB.", "This is the lowest state found from 14 collinear starts. On the structure relaxed from parallel spins, rougher runs with fewer k-points give the states these energies in meV per Fe, by the share of Fe–Fe pairs that are opposed: this order (none at 2.49 Å, all at 4.10 Å and none at 4.31 Å), −6.8; parallel, 0; 1/3 at 2.49 Å, all at 4.10 Å and 2/3 at 4.31 Å, +87; 1/3 at 2.49 Å, none at 4.10 Å and 2/3 at 4.31 Å, +128. With each relaxed and with the full k-points, this state lies 2.4 meV per Fe below parallel spins. The list leaves out further states, from +131 up.", "Band gap (r²SCAN+D4): none, so it is a metal. The density of states at the Fermi level, averaged over about 0.1 eV, is 0.66 per eV per atom."]}, "run_times": {"this_calculation": ["r²SCAN+D4 single point, 19 runs: from 4 s (6 atoms, 441 k-points, light settings) to 30 s (12 atoms, 192 k-points, spin-polarised, light settings) on 4 vCPUs (AMD EPYC), summing to 3.9 min.", "r²SCAN+D4 single point, 2 runs (12 atoms, spin-polarised): 9 s (245 k-points, light settings) and 11 s (600 k-points) on 16 vCPUs.", "r²SCAN+D4 relaxation, 5 runs (spin-polarised): from 10 s (12 atoms, 320 k-points, 6 steps) to 38 s (12 atoms, 256 k-points, 7 steps) on 16 vCPUs, summing to 1.8 min.", "r²SCAN+D4 single point with band energies (12 atoms, 600 k-points, bands at 125 k-points, spin-polarised): 19 s on 16 vCPUs (Intel Xeon).", "Together these used 55 vCPU-minutes."]}}